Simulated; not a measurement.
{"formula": "TiNi2B4", "space_group": "Immm", "property": "Bader charges", "method": {"name": "r²SCAN, with Bader's analysis of the density", "program": "our DFT code", "known_error": "In our tests on over 100 crystals, our DFT code's and VASP's mean charges of an element differed by 0.01 e in the median, and by about 0.3 e at most, in perchlorates, where our DFT code's match a calculation with all the electrons."}, "notes": ["Sites are numbered by element in the order of the structure's list, and are given only where an element's atoms differ by 0.05 e or more.", "A Bader charge is not an oxidation state: in a salt it's usually smaller, and in an alloy it also counts how the atoms share the space.", "Our own script averages the atoms' charges, and gives any maximum of the density on a bond between two like atoms of a non-metal or metalloid to those atoms.", "Electrons between the atoms, as in an electride, count as an atom's unless the density has a maximum there."], "structure": {"cell": {"a": 2.985, "b": 3.099, "c": 12.389}, "sites": [["Ti", "2a", 0, 0, 0], ["Ni", "4j", 0.5, 0, 0.1889], ["B", "4i", 0, 0, 0.4295], ["B", "4j", 0.5, 0, 0.3549]], "relaxed_in": "r²SCAN", "starting_structure": "a calculated one from the Alexandria database"}, "values": {"mean_charges_e": {"Ti": 1.54, "Ni": 0.23, "B": -0.5}, "charges_of_unlike_sites_e": {"B1": -0.61, "B2": -0.39}, "mean_basin_volumes_Å3": {"Ti": 7.8, "Ni": 9.6, "B": 7.6}}, "ground_state": {"method": "r²SCAN", "program": "our DFT code", "energy_above_hull_meV_per_atom": 39, "magnetic_order": "none"}, "run_times": {"this_property": ["Our DFT code, r²SCAN single point with Bader charges (7 atoms, 1,600 k-points): 16 s on 4 vCPUs (AMD EPYC)."]}}